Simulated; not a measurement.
{"formula": "Ba2Ca8Mg", "space_group": "P4/mmm", "property": "relaxed structure and formation energy", "method": {"name": "r²SCAN", "program": "dft", "known_error": "On alloys and other crystals with few anions or none in our tests, it missed measured formation enthalpies by 0.05 eV per atom and volumes by 1.5% on average. Its competing phases and elements may have used any of our builds. Put on one zero, their energies agreed within 0.13 meV per atom in nine of ten, but about one magnetic run in fifty ended in another state."}, "notes": ["A learned potential took the relaxation's first steps, and DFT finished it. No distortion of lower symmetry was looked for, except any that an order of spins or orbitals brings, so the crystal may be unstable against one.", "The hull is built from a list of measured and predicted phases of these elements, in the same method. Most of those were relaxed by a learned potential and then loosely by DFT, which in a few left the potential's cell as it was.", "The states at the Fermi level are averaged over about 0.1 eV.", "A label such as Ca1 counts that element's sites, in the structure's order.", "The formation energy is relative to bcc Ba, fcc Ca and hcp Mg.", "Our list of phases has no other structure of this formula, so none was compared."], "caution": "Some of these results are doubtful; see the notes after them.", "structure": {"cell": {"a": 5.88, "c": 14.858}, "sites": [["Ba", "2g", 0, 0, 0.3048], ["Ca", "2e", 0, 0.5, 0.5], ["Ca", "2h", 0.5, 0.5, 0.3143], ["Ca", "4i", 0, 0.5, 0.1267], ["Mg", "1a", 0, 0, 0]], "relaxed_in": "r²SCAN", "before_relaxation": {"source": "a calculated one from the Alexandria database", "space_group": "P4/mmm", "cell": {"a": 5.67, "c": 15.552}, "sites": [["Ba", "2g", 0, 0, 0.3085], ["Ca", "2e", 0, 0.5, 0.5], ["Ca", "2h", 0.5, 0.5, 0.3143], ["Ca", "4i", 0, 0.5, 0.1231], ["Mg", "1a", 0, 0, 0]]}}, "values": {"formation_energy_eV_per_atom": 0.065, "energy_above_hull_meV_per_atom": 83, "cohesive_energy_eV_per_atom": 1.98, "band_gap_eV": 0.0, "states_at_fermi_level_per_eV_per_atom": 0.92, "unenhanced_sommerfeld_coefficient_mJ_per_K2_per_mol_of_atoms": 2.18, "density_g_per_cm3": 2.0, "volume_Å3_per_atom": 46.7, "magnetic_order": "antiferromagnetic", "kind_of_order_is_decided_in_this_method": true, "net_moment_μB_per_formula_unit": 0.0, "dimensions_of_bonding": 3, "is_polar": false, "nearest_neighbours_Å": {"Ca–Mg": 3.49, "Ca–Ca": 3.76, "Ba–Ca": 3.96}, "neighbours": {"Ba": "12 Ca (4 at 3.96, 4 at 4.13 and 4 at 4.16 Å)", "Ca1": "8 Ca (4 at 4.03 and 4 at 4.16 Å) and 4 Ba at 4.13 Å [cuboctahedron]", "Ca2": "8 Ca (4 at 4.03 and 4 at 4.05 Å) and 4 Ba at 4.16 Å [cuboctahedron]", "Ca3": "2 Mg at 3.49 Å, 7 Ca (1 at 3.76, 2 at 4.05 and 4 at 4.16 Å) and 2 Ba at 3.96 Å", "Mg": "8 Ca at 3.49 Å [cube]"}, "lowest_mixture_of_other_formulas": [{"formula": "Ca", "share_of_atoms": 0.682}, {"formula": "Ba", "share_of_atoms": 0.182}, {"formula": "CaMg2", "space_group": "P6_3/mmc", "share_of_atoms": 0.136, "formation_energy_eV_per_atom": -0.131, "structure_is_from": "the Materials Project"}], "energy_above_that_mixture_meV_per_atom": 83}, "notes_on_the_results": {"notes": ["DFT often gives a metal weak moments that the real one lacks, so this one's may not be real."]}, "run_times": {"relaxation_and_ground_state": ["The learned potential PET-MAD, first guess at the structure, which DFT may not use (11 atoms): 11 s on 4 vCPUs (AMD EPYC).", "r²SCAN single point, 7 runs (11 atoms): from 10 s (72 k-points, light settings) to 1.9 min (108 k-points, spin-polarised, light settings) on 4 vCPUs, summing to 7.1 min.", "r²SCAN single point, 11 runs (22 atoms, spin-polarised, light settings): from 17 s (36 k-points) to 39 s (54 k-points) on 16 vCPUs, summing to 4.3 min.", "r²SCAN relaxation, 4 runs (spin-polarised): from 36 s (11 atoms, 196 k-points, 3 steps) to 84 s (22 atoms, 75 k-points, 7 steps) on 16 vCPUs (AMD EPYC), summing to 3.8 min.", "r²SCAN single point with band energies (22 atoms, 100 k-points, bands at 43 k-points, spin-polarised): 2.2 min on 16 vCPUs (Intel Xeon).", "Together these used 3.2 vCPU-hours."]}}